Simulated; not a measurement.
{"formula": "Ag2CuTaTe4", "space_group": "P-42m", "property": "second-order optical susceptibility", "method": {"name": "r²SCAN perturbation theory to third order, for the electrons at low frequency with the ions held, on the structure from r²SCAN+rVV10", "program": "The DFT code, with our own scripts for the figures over directions", "known_error": "In our tests on CdTe, ZnGeP₂, GaAs and ZnO, whose gaps in r²SCAN are under 1.5 eV, the largest entries were 1.2, 1.2, 1.35 and 3.2 times those measured with infrared light (ZnO's by Zu et al., arXiv:2304.14532), and a smaller entry was far rougher."}, "notes": ["The response has local fields but no excitons, and keeps r²SCAN's own gap, which is about 1.3 eV on its k-mesh, though a mesh can miss the band edges.", "d is half of χ⁽²⁾, in Voigt's notation with x, y and z along a, b and c. Symmetry, and Kleinman's at low frequency, gives the entries that aren't listed, and all change sign in the inverted crystal.", "A powder's d is Kurtz and Perry's root mean square over orientations, which ignores phase matching. The largest d is a size, without its sign.", "Copper's filled 3d levels lie too high in r²SCAN, which often makes the gap far too narrow, so the electrons' response may be several times too large.", "The values leave out spin–orbit coupling.", "The remaining notes are on the crystal's structure and ground state.", "r²SCAN+rVV10 puts Cu's and Ag's filled d levels too high, so such a compound's gap is typically 0.6 to 1.1 eV too narrow, and can close."], "structure": {"cell": {"a": 6.309, "c": 5.967}, "sites": [["Ag", "2e", 0.5, 0, 0], ["Cu", "1b", 0.5, 0.5, 0.5], ["Ta", "1d", 0.5, 0.5, 0], ["Te", "4n", 0.2587, 0.2587, 0.2683]], "relaxed_in": "r²SCAN+rVV10", "starting_structure": "a calculated one, made by putting other elements into a structure from the Materials Project or the Crystallography Open Database and relaxing it with the learned potential PET-OMat"}, "values": {"powder_d_pm_per_V": 9.05, "largest_d_with_pump_and_harmonic_polarised_alike_pm_per_V": 12.4, "light_polarised_for_that_d": "at θ = 55° from z and φ = 45° from x", "d_pm_per_V": {"d14": 10.7}, "refractive_indices_for_light_polarised": {"across c": 2.673, "along c": 2.818}, "miller_ratio_pm_per_V": 0.034}, "ground_state": {"method": "r²SCAN+rVV10", "program": "dft", "energy_above_hull_meV_per_atom": 0, "magnetic_order": "none"}, "notes_on_the_results": {"notes": ["Miller's ratio is the powder's d over the cube of the mean linear susceptibility. The run bounds its own numerical error at 0.02 pm/V in an entry of d."]}, "run_times": {"this_property": ["r²SCAN DFPT Raman tensors and χ⁽²⁾ with their ground state (8 atoms, 4×4×4 k-mesh, 252-point k-mesh for the density and further k-points of its own for the field's response): 2.5 min on 16 vCPUs (AMD EPYC)."]}}